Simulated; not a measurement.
{"formula": "Mn5B3", "space_group": "I4/mcm", "property": "thermal expansion", "method": {"name": "the quasi-harmonic approximation to first order (Grüneisen's relation), by finite displacements in r²SCAN", "program": "The DFT code for the forces and stresses, with our own scripts for the phonons and their sums", "known_error": "In our test of r²SCAN on 24 metals, mostly elements, the mean coefficient near 300 K was typically 10% from the measured one, and nine in ten were within 27%, while along an axis r²SCAN and PBEsol differed by up to 7 × 10⁻⁶/K in seven metals, and by 17 in a layered one."}, "notes": ["The phonons are frozen waves at 3 special wavevectors, in supercells of up to 32 atoms, with the crystal pulled and pushed by up to 0.8%.", "The modes and the stiffness are kept as at 0 K, so above 300 K a real crystal's coefficient usually rises further than these do.", "The full quasi-harmonic approximation, which lets the crystal soften as it swells, is no surer than the first order. Here the full approximation takes each frequency as a straight line in the strain. In our test on seven cubic crystals, a fifth to a third of its rise over the first-order value came from that simplification.", "The listed modes are at the volume of 0 K, and their Grüneisen parameters are for pressure from all sides. A single mode's is less sure than a group's, above all at a low frequency.", "In a metal the axes are much less sure than their mean.", "Left out are defects, melting and other changes of phase, and any anharmonicity beyond the modes' shift with strain.", "The spins are held in their order of 0 K at every temperature, so the change of volume as that order is lost, as in Invar, is left out too, as is their heat capacity.", "Heat's excitation of an ion's low-lying d or f levels isn't calculated, so where such levels are unequally filled the axes can be far off.", "In our test of r²SCAN on magnetic metals, the mean coefficient was 1% too high for Fe, 18% too high for Co, 19% too low for Ni (against values from memory), and 2.4 times the measured one for Cr, which is near its Néel point.", "A mean coefficient is over the directions, and at one temperature unless a range is named. The bulk moduli are Reuss's bound. Those at 0 and 300 K are the static lattice's at those temperatures' volumes, so they have only the softening that comes from swelling. The modes are grouped by frequency, and their Grüneisen parameters are weighted by heat capacity. Those, the thermal pressures and any compliances are at the volume of 0 K with zero-point motion, and the mean coefficient is the thermal pressure over three times the modulus there.", "Wavevectors q are in the reciprocal axes of the conventional cell.", "The remaining notes are on the crystal's structure and ground state.", "r²SCAN can give a metal moments that are too large, or that the real one lacks, and can choose the wrong order."], "structure": {"cell": {"a": 5.372, "c": 10.103}, "sites": [["Mn", "4c", 0, 0, 0], ["Mn", "16l", 0.1716, 0.6716, 0.1445], ["B", "4a", 0, 0, 0.25], ["B", "8h", 0.3813, 0.8813, 0]], "relaxed_in": "r²SCAN", "starting_structure": "a calculated one, made by putting other elements into a structure from the Materials Project or the Crystallography Open Database and relaxing it with the learned potential PET-OMat"}, "values": {"mean_linear_expansion_at_300_K_1e-6_per_K": 10.1, "expansion_by_axis_at_300_K_1e-6_per_K": {"a": 9.3, "b": 9.3, "c": 11.6}, "thermal_pressure_by_axis_at_300_K_MPa_per_K": {"a": 5.5, "b": 5.5, "c": 5.4}, "compliances_at_0_K_per_TPa": {"S11 + S12": 2.67, "S13": -0.98, "S33": 4.12}, "mean_linear_expansion_by_temperature_1e-6_per_K": {"100 K": 3.6, "200 K": 7.9, "300 K": 10.1, "400 K": 11.1, "500 K": 11.8, "700 K": 12.4, "1000 K": 12.9, "1300 K": 13.2}, "mean_linear_expansion_from_300_to_1000_K_1e-6_per_K": 12.1, "fully_quasi_harmonic_expansion_at_300_K_1e-6_per_K": 10.6, "electrons_part_of_expansion_1e-6_per_K": 0.2, "mean_gruneisen_parameter_at_300_K": 1.55, "mean_frequency_by_third_of_the_modes_cm-1": {"lowest": 201, "middle": 309, "highest": 577}, "gruneisen_parameter_by_third_of_the_modes": {"lowest": 1.7, "middle": 1.4, "highest": 1.5}, "part_of_mean_expansion_by_third_of_the_modes_1e-6_per_K": {"lowest": 4.3, "middle": 3.4, "highest": 2.2}, "thermal_pressure_at_300_K_MPa_per_K": 5.4, "zero_point_swelling_percent_of_volume": 0.93, "volume_at_300_K_Å3_per_atom": 9.24, "density_at_300_K_g_per_cm3": 6.9, "static_bulk_modulus_GPa": 191, "bulk_modulus_at_0_K_GPa": 180, "bulk_modulus_at_300_K_GPa": 174, "heat_capacity_at_constant_pressure_at_300_K_J_per_K_mol_atoms": 19.8, "specific_heat_at_300_K_J_per_g_K": 0.515, "electrons_part_of_heat_capacity_J_per_K_mol_atoms": 0.3, "calculated_wavevectors": [{"at": "q = (0, 0, 1)", "percent_of_zone": 25.0, "modes_as_cm-1_and_gruneisen_parameter": [[123, 1.5], [123, 1.5], [144, 2.7], [168, 2.3], [186, 1.35], [186, 1.35], [191, 3.08], [221, 1.88], [221, 1.88], [222, 2.22], [230, 1.33], [230, 1.33], [235, 1.81], [241, 0.77], [242, 1.9], [248, 1.24], [248, 1.24], [255, 1.53], [265, 1.5], [281, 1.35], [287, 1.09], [287, 1.09], [291, 0.9], [294, 1.85], [297, 1.36], [299, 1.87], [322, 1.05], [322, 1.05], [339, 1.38], [339, 1.38], [373, 1.88], [395, 2.15], [483, 2.02], [483, 2.02], [494, 1.86], [494, 1.86], [546, 1.08], [546, 1.08], [568, 1.5], [570, 1.28], [570, 1.28], [577, 1.34], [613, 1.56], [613, 1.56], [625, 1.22], [629, 1.07], [713, 1.0], [729, 0.93]]}, {"at": "q = (1/2, 0, 1/2)", "percent_of_zone": 50.0, "modes_as_cm-1_and_gruneisen_parameter": [[136, 1.8], [136, 1.8], [160, 1.3], [160, 1.3], [176, 2.07], [176, 2.07], [208, 1.91], [208, 1.91], [221, 1.69], [221, 1.69], [228, 1.41], [228, 1.41], [237, 1.62], [237, 1.62], [239, 1.71], [239, 1.71], [253, 1.47], [253, 1.47], [263, 1.31], [263, 1.31], [289, 1.36], [289, 1.36], [290, 1.44], [290, 1.44], [322, 1.45], [322, 1.45], [333, 1.23], [333, 1.23], [340, 1.23], [340, 1.23], [381, 2.12], [381, 2.12], [487, 1.95], [487, 1.95], [488, 1.92], [488, 1.92], [542, 1.09], [542, 1.09], [563, 1.47], [563, 1.47], [573, 1.24], [573, 1.24], [608, 1.5], [608, 1.5], [627, 1.16], [627, 1.16], [722, 1.02], [722, 1.02]]}, {"at": "q = (1/2, 1/2, 0)", "percent_of_zone": 25.0, "modes_as_cm-1_and_gruneisen_parameter": [[151, 3.3], [155, 1.7], [184, 0.99], [188, 1.81], [189, 1.69], [189, 1.9], [200, 1.09], [201, 1.27], [202, 1.59], [208, 1.35], [224, 1.46], [228, 1.22], [228, 1.0], [233, 1.31], [239, 1.52], [243, 1.54], [253, 2.08], [255, 1.92], [263, 1.64], [277, 1.23], [284, 1.38], [285, 1.16], [296, 1.48], [303, 1.53], [316, 1.67], [321, 1.35], [322, 0.94], [325, 0.93], [354, 1.32], [357, 1.23], [378, 2.2], [383, 2.14], [482, 2.03], [485, 2.08], [493, 1.86], [494, 1.81], [530, 1.16], [535, 1.09], [561, 1.5], [567, 1.27], [572, 1.29], [572, 1.42], [603, 1.48], [608, 1.41], [624, 1.19], [627, 1.24], [717, 0.96], [728, 0.98]]}]}, "ground_state": {"method": "r²SCAN", "program": "dft", "energy_above_hull_meV_per_atom": 42, "magnetic_order": "ferromagnetic"}, "notes_on_the_results": {"notes": ["As a check, a set that samples the zone more coarsely (one special wavevector, in a supercell of 32 atoms) gives a mean coefficient of 9.9 × 10⁻⁶/K and a mean Grüneisen parameter of 1.52, both at 300 K. Along an axis the two sets' coefficients differ by up to 1.3 × 10⁻⁶/K. Both sets were chosen by the learned potential PET-OMat, which gives 7.0 × 10⁻⁶/K for the mean coefficient at 300 K, on a structure that the potential relaxed and DFT didn't.", "In the coarser set of wavevectors, the Grüneisen parameters of the groups of modes differ by up to 0.13, and their mean frequencies by up to 1%.", "No mode at these wavevectors has a negative Grüneisen parameter.", "In DFT the crystal has no imaginary mode at the wavevectors that were calculated for these numbers, near the volume that zero-point motion gives it. The electrons are smeared by 0.25 eV, which can hide an instability that comes from states near the Fermi level. The crystal is stable throughout the zone in the learned potential PET-OMat, on a structure that the potential relaxed and DFT didn't.", "A separate calculation of its harmonic spectrum, by frozen waves, found no imaginary mode at its own wavevectors."]}, "run_times": {"this_property": ["The learned potential PET-OMat, relaxation, and quasi-harmonic phonons in supercells (16-atom unit cell): 1.7 min on 4 vCPUs (AMD EPYC).", "r²SCAN single point, 16 runs (16 atoms, 245 k-points, spin-polarised): 35 to 88 s each on 4 vCPUs (Intel Xeon), summing to 18 min.", "r²SCAN single point, 100 runs (32 atoms, spin-polarised): from 38 s (96 k-points) to 6.8 min (108 k-points) on 16 vCPUs, summing to 3.3 h.", "Together these used 54 vCPU-hours."]}}